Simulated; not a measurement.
{"formula": "C2H4N4S", "space_group": "P2_1/c", "property": "Bader charges", "method": {"name": "r²SCAN+rVV10, with Bader's analysis of the density", "program": "our DFT code", "known_error": "In our tests on over 100 crystals, our DFT code's and VASP's mean charges of an element differed by 0.01 e in the median, and by about 0.3 e at most, in perchlorates, where our DFT code's match a calculation with all the electrons."}, "notes": ["Sites are numbered by element in the order of the structure's list, and are given only where an element's atoms differ by 0.05 e or more.", "A Bader charge is not an oxidation state: in a salt it's usually smaller, and in an alloy it also counts how the atoms share the space.", "Our own script averages the atoms' charges, and gives any maximum of the density on a bond between two like atoms of a non-metal or metalloid to those atoms.", "The remaining notes are on the crystal's structure and ground state.", "In a crystal of molecules, the gap in r²SCAN+rVV10 was typically 35 to 45% narrower than by G₀W₀ in our tests."], "structure": {"cell": {"a": 3.799, "b": 10.666, "c": 11.152, "beta": 107.19}, "sites": [["C", "4e", 0.0164, 0.1256, 0.3539], ["C", "4e", 0.3164, 0.5106, 0.3014], ["H", "4e", 0.193, 0.1047, 0.5437], ["H", "4e", 0.339, 0.2426, 0.4856], ["H", "4e", 0.3521, 0.6357, 0.7037], ["H", "4e", 0.347, 0.5881, 0.5549], ["N", "4e", 0.1753, 0.5204, 0.174], ["N", "4e", 0.1812, 0.1645, 0.4705], ["N", "4e", 0.2473, 0.599, 0.3743], ["N", "4e", 0.4856, 0.593, 0.6486], ["S", "4e", 0.0169, 0.2073, 0.2179]], "relaxed_in": "r²SCAN+rVV10", "starting_structure": "a measured one from the Crystallography Open Database"}, "values": {"mean_charges_e": {"C": 1.36, "H": 0.48, "N": -1.32, "S": 0.65}, "charges_of_unlike_sites_e": {"C1": 1.08, "C2": 1.63, "H1": 0.51, "H2": 0.47, "H3": 0.43, "H4": 0.49, "N1": -1.28, "N2": -1.33, "N3": -1.37, "N4": -1.29}, "mean_basin_volumes_Å3": {"C": 5.5, "H": 3.1, "N": 16.0, "S": 20.6}}, "ground_state": {"method": "r²SCAN+rVV10", "program": "our DFT code", "energy_above_hull_meV_per_atom": 84, "magnetic_order": "none"}, "run_times": {"this_property": ["Our DFT code, r²SCAN+rVV10 single point with Bader charges (44 atoms, 90 k-points): 29 s on 16 vCPUs (Intel Xeon)."]}}